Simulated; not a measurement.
{"formula": "FeI2F2", "space_group": "Cmmm", "property": "Bader charges", "method": {"name": "r²SCAN+U+rVV10 (U = 2.5 eV on Fe), with Bader's analysis of the density", "program": "our DFT code", "known_error": "In our tests on over 100 crystals, our DFT code's and VASP's mean charges of an element differed by 0.01 e in the median, and by about 0.3 e at most, in perchlorates, where our DFT code's match a calculation with all the electrons."}, "notes": ["A Bader charge is not an oxidation state: in a salt it's usually smaller, and in an alloy it also counts how the atoms share the space.", "Our own script averages the atoms' charges, and gives any maximum of the density on a bond between two like atoms of a non-metal or metalloid to those atoms.", "Electrons between the atoms, as in an electride, count as an atom's unless the density has a maximum there.", "The values leave out spin–orbit coupling.", "The remaining notes are on the crystal's structure and ground state.", "r²SCAN+U+rVV10 can choose the wrong magnetic order, or give one to a crystal that really has none."], "caution": "The crystal's structure or ground state is in some doubt; see the notes after the results.", "structure": {"cell": {"a": 6.517, "b": 8.27, "c": 4.103}, "sites": [["Fe", "2a", 0, 0, 0], ["I", "4j", 0, 0.2464, 0.5], ["F", "4g", 0.2765, 0, 0]], "relaxed_in": "r²SCAN+U+rVV10 (U = 2.5 eV on Fe)", "starting_structure": "a calculated one from the Open Quantum Materials Database"}, "values": {"mean_charges_e": {"Fe": 1.61, "I": -0.07, "F": -0.73}, "mean_basin_volumes_Å3": {"Fe": 10.4, "I": 35.2, "F": 14.9}}, "ground_state": {"method": "r²SCAN+U+rVV10", "program": "our DFT code", "energy_above_hull_meV_per_atom": 315, "magnetic_order": "antiferromagnetic", "kind_of_order_is_decided_in_this_method": false}, "notes_on_the_results": {"notes": ["The remaining notes are on the crystal's structure and ground state.", "The crystal's relaxation began in space group Immm with 10 atoms in the primitive cell, and ended within 0.03 Å of the higher symmetry of space group Cmmm.", "The magnetic order is undecided, since the states that were compared may fill their orbitals differently.", "An earlier run with moments ended about 12 meV per atom below the ground state that is given, in a state of the electrons that the final runs didn't find again. So the crystal's energy is probably too high by about that, and the differences between its magnetic orders are in doubt.", "The crystal comes out as a metal with its U, which suits insulators: a U favours moments, and an order of charges or orbitals that would open a gap can be missed."]}, "run_times": {"this_property": ["Our DFT code, r²SCAN+U+rVV10 single point with Bader charges (20 atoms, 192 k-points, spin-polarised): 94 s on 16 vCPUs (Intel Xeon)."]}}